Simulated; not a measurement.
{"formula": "PaPuSe4", "space_group": "P4/mmm", "property": "relaxed structure and formation energy", "method": {"name": "r²SCAN+rVV10", "program": "dft", "known_error": "On compounds of Pa to Cm in our tests, with or without rVV10, it missed over 50 measured formation enthalpies by 0.07 to 0.08 eV per atom and 147 volumes by 2.2% on average."}, "notes": ["One compound that might be among its lowest competing phases, PaPu₂Se₅ (structure by analogy, space group Pnma, with 32 atoms in its primitive cell), went uncalculated, so the energy above the hull may be too low.", "A learned potential took the relaxation's first steps, and DFT finished it. No distortion of lower symmetry was looked for, except any that an order of spins or orbitals brings, so the crystal may be unstable against one.", "The values with spin–orbit coupling rest on a further run, with no atom moved and the spins started along c. All the others leave it out. With Pa to Cm we haven't tested the coupling's effect on the formation energy against measurement, and it can differ much between functionals and between programs.", "The hull is built from a list of measured and predicted phases of these elements, in the same method. Most of those were relaxed by a learned potential and then loosely by DFT, which in a few left the potential's cell as it was.", "In our tests the cohesive energies of Th to Cm missed by up to 1 eV per atom.", "The density takes Pu's mass number as 244.", "The states at the Fermi level are averaged over about 0.1 eV.", "Our list of phases has no other structure of this formula, so none was compared.", "Few compounds of Pa have been made, so a missing competing phase is likelier than usual.", "A partly filled 5f shell has several states in r²SCAN, and a calculation can end in one that is up to 0.1 eV per atom above the lowest, with another gap and another ranking of the magnetic orders.", "The moments on plutonium are the spins alone, without the orbital moment, which opposes the spin and is usually as large or larger. The real moments on plutonium, and their order, may be quite different, or they may vanish. With five 5f electrons plutonium's real moment is about 1 μB at most, and with six it is zero, so a larger spin here doesn't mean a larger real moment.", "Protactinium and plutonium have no stable isotopes, so this crystal is radioactive.", "r²SCAN+rVV10 can give a metal moments that are too large, or that the real one lacks, and can choose the wrong order."], "caution": "Some of these results are doubtful; see the notes after them.", "values": {"formation_energy_eV_per_atom": -1.665, "energy_above_hull_meV_per_atom": 11, "cohesive_energy_eV_per_atom": 5.23, "band_gap_eV": 0.0, "states_at_fermi_level_per_eV_per_atom": 0.11, "unenhanced_sommerfeld_coefficient_mJ_per_K2_per_mol_of_atoms": 0.26, "density_g_per_cm3": 8.33, "volume_Å3_per_atom": 26.28, "magnetic_order": "ferromagnetic", "kind_of_order_is_decided_in_this_method": true, "net_moment_μB_per_formula_unit": 5.0, "formation_energy_with_spin_orbit_eV_per_atom": -1.659, "band_gap_with_spin_orbit_eV": 0.0, "states_at_fermi_level_with_spin_orbit_per_eV_per_atom": 0.36, "dimensions_of_bonding": 3, "is_polar": false, "nearest_neighbours_Å": {"Pa–Se": 2.92, "Pu–Se": 2.98}, "neighbours": {"Pa": "8 Se at 2.92 Å [PaSe₈ cube]", "Pu": "8 Se at 2.98 Å [PuSe₈ cube]", "Se": "2 Pa at 2.92 Å and 2 Pu at 2.98 Å"}, "lowest_mixture_of_other_formulas": [{"formula": "Pa2Se5", "space_group": "C2/c", "share_of_atoms": 0.583, "formation_energy_eV_per_atom": -1.496, "structure_is_from": "Alexandria"}, {"formula": "Pu2Se3", "space_group": "Pnma", "share_of_atoms": 0.417, "formation_energy_eV_per_atom": -1.929, "structure_is_from": "the Materials Project"}], "energy_above_that_mixture_meV_per_atom": 11}, "structure": {"cell": {"a": 4.803, "c": 6.836}, "sites": [["Pa", "1a", 0, 0, 0], ["Pu", "1d", 0.5, 0.5, 0.5], ["Se", "4i", 0, 0.5, 0.2418]], "relaxed_in": "r²SCAN+rVV10", "before_relaxation": {"source": "a calculated one from the Alexandria database", "space_group": "P4/mmm", "cell": {"a": 4.82, "c": 6.851}, "sites": [["Pa", "1a", 0, 0, 0], ["Pu", "1d", 0.5, 0.5, 0.5], ["Se", "4i", 0, 0.5, 0.2436]]}}, "notes_on_the_results": {"notes": ["Through its 8 Se, Pa shares edges with 4 Pa and 8 Pu. Through its 8 Se, Pu shares edges with 8 Pa and 4 Pu.", "The formation energy is relative to tetragonal Pa, distorted δ-Pu (not its usual form, antiferromagnetic in r²SCAN+rVV10, unlike the real metal) and trigonal Se.", "A distortion to a lower symmetry strains the crystal by up to 0.4%, which is averaged out in the structure that is given.", "It has no gap, as the valence and conduction bands overlap, by at least 0.29 eV. r²SCAN puts the filled 5f levels of protactinium and plutonium too high and the empty ones too low, which can close a gap, and then makes its magnetic order unreliable.", "With spin–orbit coupling it has no gap, as the valence and conduction bands, of both spins together, overlap by at least 0.40 eV. Without it there is none, as they overlap by at least 0.29 eV. The two overlaps come from different k-points, so a change in them needn't all be the coupling's."]}, "run_times": {"relaxation_and_ground_state": ["The learned potential PET-OMat, first guess at the structure, which DFT may not use (6 atoms): 10 s on 4 vCPUs (Intel Xeon).", "r²SCAN+rVV10 single point, 11 runs (spin-polarised): from 29 s (6 atoms, 72 k-points, light settings) to 3.1 min (6 atoms, 576 k-points) on 4 vCPUs (Intel Xeon), summing to 16 min.", "r²SCAN+rVV10 single point, 11 runs (12 atoms, spin-polarised): from 16 s (96 k-points, light settings) to 89 s (120 k-points) on 16 vCPUs, summing to 5.8 min.", "r²SCAN+rVV10 relaxation, 4 runs (spin-polarised): from 32 s (6 atoms, 256 k-points, 4 steps) to 1.7 min (6 atoms, 240 k-points, 8 steps) on 16 vCPUs, summing to 4.7 min.", "r²SCAN+rVV10 single point with band energies, 5 runs (6 atoms, 560 k-points, spin-polarised): from 49 s (bands at 28 k-points) to 2.4 min (bands at 785 k-points) on 16 vCPUs, summing to 6.4 min.", "r²SCAN+rVV10 single point with density of states (6 atoms, 108 k-points, 864-point k-mesh for the density of states, spin-polarised): 34 s on 16 vCPUs (Intel Xeon).", "r²SCAN+rVV10+SOC single point with density of states (6 atoms, 108 k-points, 864-point k-mesh for the density of states): 80 s on 16 vCPUs (AMD EPYC).", "r²SCAN+rVV10+SOC single point with band energies (6 atoms, 108 k-points, bands at 16 k-points): 56 s on 16 vCPUs (AMD EPYC).", "Together these used 6.4 vCPU-hours."]}}